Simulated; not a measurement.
{"formula": "Ce6Pd12In5", "space_group": "P6_3/mcm", "property": "a calculation that gave no result", "of": {"calculation": "a calculation of field gradients", "settings": {"element": "In", "spin_orbit": false}}, "method": {"name": "a calculation of field gradients, for the crystal as relaxed in r²SCAN", "program": "dft"}, "notes": ["The remaining notes are on the crystal's structure and ground state.", "r²SCAN leaves the 4f electron of trivalent Ce at the Fermi level, which can make an insulator a metal. A partly filled 4f shell has several states in r²SCAN, and a calculation can end in one that is up to 0.1 eV per atom above the lowest.", "r²SCAN can give a metal moments that are too large, or that the real one lacks, and can choose the wrong order."], "caution": "The crystal's structure or ground state is in some doubt; see the notes after the results.", "structure": {"cell": {"a": 8.273, "c": 16.175}, "sites": [["Ce", "12k", 0.2772, 0, 0.1219], ["Pd", "2a", 0, 0, 0.25], ["Pd", "2b", 0, 0, 0], ["Pd", "8h", "1/3", "2/3", 0.1671], ["Pd", "12k", 0.3875, 0, 0.5722], ["In", "4d", "1/3", "2/3", 0], ["In", "6g", 0.6326, 0, 0.25]], "relaxed_in": "r²SCAN", "starting_structure": "a calculated one from the Materials Project"}, "ground_state": {"method": "r²SCAN", "program": "dft", "energy_above_hull_meV_per_atom": 13, "magnetic_order": "ferrimagnetic", "kind_of_order_is_decided_in_this_method": false}, "notes_on_the_results": {"notes": ["It was stopped before it finished.", "The remaining notes are on the crystal's structure and ground state.", "The magnetic order is undecided, since the lowest states are too close to rank with confidence."]}, "run_times": {"this_calculation": ["r²SCAN single point with electric field gradients, with its SCF unconverged (46 atoms, 75 k-points, spin-polarised): 1.7 h on 16 vCPUs (Intel Xeon).", "r²SCAN single point with electric field gradients, with its SCF unconverged, 2 runs (46 atoms, 196 k-points, spin-polarised): 1.7 to 2.9 h each on 32 vCPUs (Intel Xeon).", "r²SCAN single point with electric field gradients (46 atoms, 75 k-points, spin-polarised): 50 min on 32 vCPUs (Intel Xeon).", "r²SCAN single point with electric field gradients, out of memory (46 atoms, 196 k-points, spin-polarised): 3 s on 32 vCPUs (Intel Xeon).", "Together these used 201 vCPU-hours."]}}